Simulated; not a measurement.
{"formula": "SrPtSn3", "space_group": "I4mm", "property": "orbital make-up of the electronic states", "method": {"name": "r²SCAN, with Löwdin's projections of the states", "program": "our DFT code", "known_error": "In our tests on 61 crystals, our DFT code and VASP agreed within 0.05 eV on a centre and 1 point on a share nine times in ten, but another choice of orbitals often changes a share by 10 to 60% of itself, and typically moves a centre by 0.1 eV, or by 0.3 for an early metal's d and 0.7 for a metal's p."}, "notes": ["Our DFT code projects the states on free atoms' orbitals, made orthogonal by Löwdin's method, and our own script averages over energy, so counts and shares are approximate.", "A shell's centre is the mean energy of the middle 80% of its filled states, over all its element's atoms, and its marks are the means around their 10% and 90% points. Its count includes its share of the bonds, so a formally empty shell has one too.", "Energies are from the Fermi level, and states are counted down to −12 eV, or −17 for Sn 5s and Sn 5p. A shell may have gaps between its marks, so its centre is a mean and needn't be a level. Weight in a distant band can pull a mark far out, and the centre too.", "Densities of states are of both spins, and are converged to about 5%, except beside narrow peaks and in dips. Those at the Fermi level are averaged over about 0.1 eV, so beside a steep edge they take in its tail.", "The rest of the states lies in shells that aren't named, such as most elements' outer s, or in no orbital, as between the atoms. Most metals' empty p shells aren't projected on, so their neighbours' counts and shares take in part of that weight.", "The empty d shell of Sr is projected on for the shares, and not for the counts.", "The d shell of Sr is wide enough to take in part of the neighbours' states, so its weight at the Fermi level can be too high.", "These states are calculated without spin–orbit coupling, which would split Pt 5d and Sn 5p."], "values": {"filled_shells": {"Pt 5d": {"electrons_per_atom": 9.1, "centre_eV": -3.79, "lower_mark_eV": -5.2, "upper_mark_eV": -2.1}, "Sn 5s": {"electrons_per_atom": 1.5, "centre_eV": -7.42, "lower_mark_eV": -10.2, "upper_mark_eV": -2.1}, "Sn 5p": {"electrons_per_atom": 2.8, "centre_eV": -3.24, "lower_mark_eV": -7.5, "upper_mark_eV": -0.8}}, "states_at_the_fermi_level_per_eV_per_atom": 0.33, "mean_states_per_eV_per_atom_in_ranges_from_the_fermi_level": {"−1.5 to 0 eV": 0.41, "−0.3 to 0 eV": 0.3, "0 to 0.3 eV": 0.34, "0 to 1.5 eV": 0.37}, "shares_at_the_fermi_level_percent": {"Sn 5p": 60, "Pt 5d": 13, "Sr 4d": 11, "Sn 5s": 10, "the rest": 7}, "states_at_the_fermi_level_per_eV_per_atom_of_its_element": {"Sr 4d": 0.19, "Pt 5d": 0.21, "Sn 5s": 0.056, "Sn 5p": 0.33}}, "structure": {"cell": {"a": 4.851, "c": 11.167}, "sites": [["Sr", "2a", 0, 0, 0], ["Pt", "2a", 0, 0, 0.3502], ["Sn", "2a", 0, 0, 0.5832], ["Sn", "4b", 0, 0.5, 0.2481]], "relaxed_in": "r²SCAN", "starting_structure": "a calculated one from the Alexandria database"}, "ground_state": {"method": "r²SCAN", "program": "our DFT code", "energy_above_hull_meV_per_atom": 0, "magnetic_order": "none"}, "notes_on_the_results": {"notes": ["Within 1.5 eV of the Fermi level the density of states, per eV and atom and averaged over about 0.1 eV, is highest (0.85) at +1.45 eV. Within 1.5 eV of the Fermi level it is lowest (0.18) at +0.80 eV."]}, "run_times": {"this_property": ["Our DFT code, r²SCAN single point with density of states, 2 runs (5 atoms, 8×8×8 k-mesh, 15×15×15 k-mesh for the density of states): 68 to 75 s each on 4 vCPUs (AMD EPYC).", "Of these, the runs added for the analysis of the shells (methods run: r²SCAN) used 5.0 vCPU-minutes.", "Of these, the runs added for the analysis of the Fermi level (methods run: r²SCAN) used 4.5 vCPU-minutes.", "A calculation may also rest on runs that weren't added for it."]}}